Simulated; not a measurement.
{"formula": "Ru7IrO16", "space_group": "Immm", "property": "a calculation that gave no result", "of": {"calculation": "a search for hops in a learned potential", "settings": {"ion": "O", "by": "interstitial"}}, "method": {"name": "a search for hops in a learned potential, for the crystal as relaxed in r²SCAN", "program": "UPET 0.3.1, and the DFT code"}, "notes": ["The remaining notes are on the crystal's structure and ground state.", "Without a U, r²SCAN can turn an insulating oxide or halide with moments into a metal.", "The magnetic orders were compared without spin–orbit coupling, which is strong on Ru, and can change which is lowest.", "r²SCAN can give a metal moments that are too large, or that the real one lacks, and can choose the wrong order."], "structure": {"cell": {"a": 6.351, "b": 6.353, "c": 12.48}, "sites": [["Ru", "2a", 0, 0, 0], ["Ru", "4i", 0, 0, 0.2495], ["Ru", "4j", 0.5, 0, 0.1246], ["Ru", "4j", 0.5, 0, 0.3746], ["Ir", "2c", 0.5, 0.5, 0], ["O", "4e", 0.3042, 0, 0], ["O", "4f", 0.1944, 0.5, 0], ["O", "8l", 0, 0.1956, 0.1251], ["O", "8l", 0, 0.1943, 0.3746], ["O", "8m", 0.3055, 0, 0.2497]], "relaxed_in": "r²SCAN", "starting_structure": "an ordered model of a disordered alloy, made by putting other elements into a structure from the Materials Project or the Crystallography Open Database and relaxing it with the learned potential PET-OMat"}, "ground_state": {"method": "r²SCAN", "program": "dft", "energy_above_hull_meV_per_atom": 0, "magnetic_order": "ferrimagnetic"}, "notes_on_the_results": {"notes": ["No barrier is given for interstitial O, since the search in the learned potential failed to reach the saddle of a hop that may decide the barrier. So DFT had no sound path to calculate. The search ran in the learned potential PET-OMat, in a supercell of 96 atoms that repeats every 9.0 Å, with the crystal's lattice held. The interstitial and its saddles were then relaxed again in a cell of 288 atoms (12.7 Å), whose energies are given. The interstitial can rest in several forms. Form A is at (0.26, 0.34, 0.18), with 2 Ru at 1.94 Å and 3 O at 2.04 to 2.20 Å. Form B, which is 0.01 eV higher, is at (0.25, 0.17, 0.18), with 2 Ru at 1.92 to 1.96 Å and 4 O at 2.05 to 2.40 Å. Form C, which is 0.01 eV higher, is at (0.17, 0.25, 0.31), with 2 Ru at 1.94 Å and 4 O at 2.05 to 2.39 Å. Form D, which is 0.01 eV lower, is at (0.22, 0.42, 0.46), with 2 Ru at 1.93 to 2.07 Å and 1 O at 1.42 Å. Form E, which is 0.02 eV higher, is at (0.16, 0.25, 0.06), with 2 Ru at 1.94 Å and 1 Ir at 2.80 Å. Form F, which is 0.02 eV higher, is at (0.42, 0.28, 0.34), with 2 Ru at 1.93 to 2.07 Å and 1 O at 1.42 Å. Form H, which is 0.28 eV higher, is at (0.13, 0.30, 0.25), with 3 Ru at 2.02 to 2.14 Å and 4 O at 2.01 to 2.33 Å. Form G is 0.22 eV higher. Energies are counted from the interstitial's lowest form. The interstitial's lowest hops are one from form D to form D, of 0.72 Å, with its saddle at 0.26 eV; one from form F to form F, of 0.72 Å, at 0.32 eV; another from form D to form D, of 0.72 Å, at 0.51 eV; one from form E to form F, of 1.38 Å, at 0.56 eV; one from form C to form H, of 2.04 Å, at 1.13 eV. Of 56 candidate hops, 8 were followed to a saddle, and 3 of those proved to be several hops in a row. Halfway along, and roughly relaxed by the potential in the smaller cell, 3 hops whose saddles weren't reached lie at 0.25 eV, 0.35 eV and 0.45 eV. The search broke down there, so that is no result. 2 of their bands had their highest images at 34.43 eV and 12.78 eV when given up, which is no result either. Every barrier, place, length and energy here, but the perfect crystal's, comes from structures that the learned potential relaxed and DFT didn't. Fixed settings of the search for hops, unless a run says otherwise: BFGS relaxes the defect's forms to 0.015 eV/Å or for 150 steps, whichever comes first. A band starts with 5 to 9 images between its ends, and has springs of 1 eV/Å² and the improved tangent. FIRE moves it to 0.3 eV/Å or for 25 steps, and then, with its top image climbing and looser limits for the others, to 0.04 eV/Å or for 80 steps. A band that passes a resting place is split there. A top image that hasn't settled is then moved on its own, by BFGS. A hop is given up if its ends relax to other places, if over 0.12 eV/Å is left on its top image, or if an atom jumps over 2.2 Å between images. In a larger cell BFGS relaxes each form and saddle to 0.01 eV/Å or for 110 steps, with a saddle kept from moving along its band. Any band still running 120 minutes into the search is stopped, and so is any relaxation at 180 minutes. Within one search, any second potential only recalculates the energies, with no atom moved, and its figures aren't given here."]}, "run_times": {"this_calculation": ["The learned potential PET-OMat, relaxations and nudged elastic bands for an interstitial's hops (97 atoms, at least 8 paths, minima and saddles relaxed again with 289 atoms): 53 min on 16 vCPUs (Intel Xeon)."]}}